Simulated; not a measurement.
{"material": "amorphous Ga₂₃La₂₂Te₅₅ oxide", "nominal_atomic_percent": {"Ga": 8.29, "La": 7.93, "O": 63.96, "Te": 19.82}, "how_its_cells_were_made": "The learned potential PET-MAD-S 1.6 cooled 6 melts of about 99 atoms (starting temperature 3300 to 3900 K) at 73 to 86 K/ps, with its pressure corrected to DFT's, to 45% of their starting temperature, and then to 300 K in a few ps. VASP, in r²SCAN+rVV10 without spin, then relaxed each glass's atoms and volume at 0 K. Springs kept the hot anions from pairing. So fast a quench leaves more disorder than a real glass has, and the composition may really crystallise or unmix.", "cell": "Number 6 of 6. One cell's values scatter about the glass's.", "atoms_in_the_cell": {"Ga": 8, "La": 8, "O": 64, "Te": 20}, "structure": {"method": "A learned potential's quench, last relaxed in r²SCAN+rVV10 by our DFT code.", "cubic_cell_side_angstrom": 11.62, "positions_angstrom": {"Ga": [[4.75, 8.94, 8.79], [11.35, 8.23, 5.7], [3.28, 8.15, 3.2], [5.91, 0.92, 5.14], [2.0, 2.67, 7.53], [2.82, 4.71, 3.42], [5.5, 9.47, 4.85], [4.42, 2.21, 2.37]], "La": [[3.27, 10.62, 11.2], [8.73, 10.31, 3.72], [10.84, 11.35, 7.01], [10.43, 11.01, 0.0], [0.49, 6.7, 1.94], [9.98, 3.2, 1.46], [5.55, 3.95, 7.14], [6.21, 0.23, 8.28]], "O": [[7.23, 8.95, 5.42], [10.47, 1.7, 8.11], [1.47, 8.88, 2.73], [3.57, 9.34, 4.66], [8.31, 10.91, 7.18], [3.86, 1.38, 11.35], [4.22, 4.96, 4.68], [1.12, 0.08, 0.64], [1.1, 9.75, 10.57], [7.31, 4.33, 8.62], [10.6, 8.12, 0.57], [2.96, 1.03, 2.24], [1.88, 6.51, 8.87], [2.73, 6.49, 2.77], [2.18, 2.91, 4.52], [3.66, 1.96, 6.66], [5.75, 4.58, 10.92], [4.7, 6.16, 8.12], [7.52, 0.79, 4.26], [4.28, 10.72, 9.11], [5.57, 10.81, 0.49], [10.3, 4.92, 5.25], [2.18, 2.02, 9.26], [3.95, 9.24, 1.82], [0.49, 10.2, 5.0], [11.05, 5.41, 9.67], [0.98, 4.92, 3.83], [5.17, 7.59, 4.02], [6.41, 9.35, 8.13], [1.21, 1.28, 6.42], [5.3, 11.01, 5.91], [10.61, 1.76, 10.98], [8.81, 6.6, 8.92], [1.57, 7.98, 5.76], [3.63, 8.39, 7.38], [4.35, 8.37, 10.49], [0.23, 2.01, 2.36], [10.89, 7.34, 4.12], [0.84, 4.03, 6.7], [3.15, 4.16, 7.97], [8.05, 3.05, 0.05], [4.61, 1.83, 4.21], [9.83, 9.32, 5.82], [6.6, 1.92, 6.53], [8.28, 0.89, 9.71], [8.6, 7.93, 2.75], [10.03, 0.6, 4.86], [6.22, 10.17, 3.22], [10.34, 9.98, 9.36], [6.17, 2.15, 1.93], [0.16, 4.61, 0.51], [8.44, 9.73, 0.77], [5.12, 2.28, 9.03], [0.81, 9.54, 7.77], [9.89, 5.51, 2.41], [10.78, 10.42, 2.46], [10.88, 7.14, 7.22], [8.63, 0.76, 1.32], [3.44, 3.72, 2.03], [5.31, 6.83, 1.08], [1.44, 6.82, 11.39], [6.42, 6.87, 10.13], [8.98, 3.01, 3.55], [6.7, 5.46, 5.46]], "Te": [[2.96, 6.04, 7.43], [2.81, 1.22, 5.17], [4.69, 6.44, 11.01], [10.08, 5.64, 7.99], [2.48, 9.52, 6.36], [7.09, 1.43, 0.44], [9.48, 2.32, 9.57], [1.15, 5.19, 10.55], [7.45, 5.22, 10.25], [0.13, 8.7, 9.39], [8.77, 2.0, 5.09], [3.72, 2.8, 10.13], [5.76, 5.77, 3.9], [8.09, 9.04, 7.14], [0.23, 3.58, 4.97], [1.64, 1.84, 1.13], [9.39, 6.18, 4.09], [5.82, 9.29, 1.51], [8.77, 7.89, 0.85], [0.88, 10.62, 3.17]]}}, "density": {"method": "The volume that VASP's r²SCAN+rVV10 gave after the learned potential's quench.", "known_error": "It was 4% from the measured density (root mean square) in 45 oxide glasses and dense films.", "g_per_cm3": 5.55}, "thermal_conductivity": {"method": "Calculated by the harmonic theory of Allen and Feldman, in r²SCAN+rVV10 without spin, by our plane-wave PAW DFT code. That relaxed the cell's atoms again at its volume, to 0.003 eV/Å, and found its force constants by perturbation theory, at 500 eV and Γ. They were interpolated to 4×4×4 wavevectors, with the long-ranged forces of the Born charges. A mode's diffusivity sums its couplings to the others by the heat flux, and we gave that sum's delta function a Gaussian's standard deviation of 0.89 meV, which is four spacings of the lower half of the modes. The modes have Bose–Einstein statistics, and the structure is frozen at every temperature. Anharmonicity, the long free paths of sound waves, any electrons' heat and a film's interfaces are left out.", "known_error": "It usually reads low, and it failed its check on films. For about 55 bulk oxide glasses at room temperature, it gave a median 0.8 of the measured value, and 0.65 to 1.1 for eight in ten. About a quarter of those were measured as diffusivities, which we multiplied by our own heat capacities. For 19 oxide and nitride films the median was 0.8 too, but that range was 0.5 to 1.6, and it predicted the changes between one laboratory's films no better than assuming none. In–Zn and In–Ga–Zn oxides read 0.45 to 0.75, and no oxide of Hf or Zr could be checked. Other temperatures are nearly unchecked, and the cold values can be much lower still, as Si₃N₄'s was at 100 K.", "at_300_k_w_per_m_k": 0.479, "along_x_y_and_z_at_300_k_w_per_m_k": [0.52, 0.447, 0.47], "by_temperature_w_per_m_k": {"100 K": 0.295, "150 K": 0.369, "200 K": 0.418, "250 K": 0.454, "300 K": 0.479, "400 K": 0.511, "500 K": 0.53, "600 K": 0.541}}, "dielectric_response": {"method": "Perturbation theory in r²SCAN+rVV10 by our DFT code, on a shifted 2×2×2 mesh, with the ions' part from the harmonic modes at Γ. One soft mode can dominate that part in a cell.", "known_error": "These weren't themselves checked against measurements. In 356 oxide cells both constants were a median 2% above those of a method in VASP, whose static constant erred by about 25% against measured oxides. That one was 1.6 to 1.8 times too high for five of nine films with much La or Zr, and only 0.4 to 0.6 of the four highest measured constants, those of Nb₂O₅, SrTa₂O₆, LaLuO₃ and a bismuth borate.", "electronic_dielectric_constant": 4.05, "static_dielectric_constant": 16.8, "mean_born_charges_e": {"Ga": 3.14, "La": 4.3, "O": -2.09, "Te": 3.71}}, "run_times": ["r²SCAN+rVV10 relaxation, perturbation theory with a field and Allen–Feldman sums in our DFT code (100 atoms): 715 s on 16 vCPUs (AMD EPYC)."]}